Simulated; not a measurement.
{"material": "Mo(110) on MoC(10−10) (tungsten carbide structure)", "family": "metal films on conducting carbides and nitrides", "design": {"metal": "Mo(110)", "substrate": "MoC(10-10)"}, "interface": "Mo(110) on MoC(10−10) (tungsten carbide structure)", "metal_structure": "bcc", "model": "A clean film on a clean face, at 0 K. It is strained to a common cell with at least six of its atoms to a layer, and never to a smaller one or a multiple of that, even where the two lattices match, so it usually meets the face at many different sites. The work of adhesion is the work to part them, or twice the metal's surface energy if that is less. The contact angle follows from it by the Young–Dupré equation.", "method": "r²SCAN+rVV10 with PAW at 450 eV, in the DFT code. The learned potential PET-MAD searched for the face's reconstruction and the film's placing, and DFT relaxed the lowest that it found, with the ceramic's lower half held and the film's outer layers rigid. There is no dipole correction. Each material's crystal and surface energy, and an insulator's band edges, were calculated once beforehand, and aren't among this design's timed runs.", "check_against_measurements": {"summary": "The work of adhesion was compared with published wetting, mostly read at second hand (Samsonov 1980, Xiao 1996, Nicholas 1998, Frage 2002, and others). Nearly all is of liquid drops, whose works were divided by 0.78, the median ratio of the liquids' measured tensions to the calculated surface energies. Only six pairs on these crystals were scored, too few for a verdict. Changes between Ag, Cu, Co and Ni on TiN were 0.89 J/m² off, against 1.68 for predicting none. The one change of substrate was 2.7 J/m² off, against a single doubtful angle for Co on ZrN, so the least change is supported only for a change of metal. On TiN and TiC, Ag, Cu, Co and Sn came out 0.5 to 1.2 J/m² too high. Pairs that reacted in the laboratory or were disputed were left out, though some are allowed here, such as Co on TiC. The angle was not scored, and the height is unchecked. Those six are all on the rock salt structure. Two that were found later, Cu on Mo₂C and Ag on Ti₂SnC, were missed by 0.1 and 0.2 J/m². The second was calculated to wet fully, so its value is just twice silver's surface energy. The other structures are unchecked, as are films of Sb, Bi and compounds.", "properties": {"work of adhesion": {"bar": "missed, with an error in a change of 1.30 J/m² where at most 0.45 was allowed, on 4 independent changes where 8 were needed", "least_change_taken_as_resolved": "1.5 J/m²"}}}, "work_of_adhesion_J_per_m2": 5.96, "work_to_part_J_per_m2": 5.96, "work_to_part_before_sides_relax_J_per_m2": 6.87, "work_to_part_by_PET_MAD_J_per_m2": 5.1, "contact_angle_degrees": 40, "metal_surface_energy_J_per_m2": 3.37, "ceramic_surface_energy_mean_of_both_faces_J_per_m2": 3.73, "first_layer_above_highest_ceramic_atom_angstrom": 1.56, "first_layer_to_nearest_ceramic_atom": {"Mo–Mo": {"least_angstrom": 2.74, "mean_angstrom": 2.88}, "Mo–C": {"least_angstrom": 1.98, "mean_angstrom": 2.15}}, "in_the_top_angstrom_of_a_cell_of_the_bare_face": "1 C and 1 Mo", "area_angstrom2": 81.8, "film_principal_strains": [-0.0067, -0.0179], "angle_as_laid_between_film_shortest_in_plane_bond_and_face_shortest_repeat_degrees": 45.9, "k_mesh": [3, 3, 1], "crystals": ["MoC is indexed in P-6m2, with a = 2.906 Å, c = 2.815 Å, as DFT relaxed it. It started from the Materials Project's entry mp-2305, which PET-MAD relaxed first."], "structure_relaxed_by_PET_MAD": {"cell_angstrom": [[-5.812, -5.63, 0.0], [5.812, -8.445, 0.0], [0.0, 0.0, 27.894]], "elements": ["Mo", "Mo", "Mo", "Mo", "Mo", "Mo", "Mo", "Mo", "Mo", "Mo", "C", "C", "C", "C", "C", "C", "C", "C", "C", "C", "Mo", "Mo", "Mo", "Mo", "Mo", "Mo", "Mo", "Mo", "Mo", "Mo", "C", "C", "C", "C", "C", "C", "C", "C", "C", "C", "Mo", "Mo", "Mo", "Mo", "Mo", "Mo", "Mo", "Mo", "Mo", "Mo", "C", "C", "C", "C", "C", "C", "C", "C", "C", "C", "Mo", "Mo", "Mo", "Mo", "Mo", "Mo", "Mo", "Mo", "Mo", "Mo", "C", "C", "C", "C", "C", "C", "C", "C", "C", "C", "Mo", "Mo", "Mo", "Mo", "Mo", "Mo", "Mo", "Mo", "Mo", "Mo", "Mo", "Mo", "Mo", "Mo", "Mo", "Mo", "Mo", "Mo", "Mo", "Mo", "Mo", "Mo", "Mo", "Mo", "Mo", "Mo", "Mo", "Mo", "Mo", "Mo", "Mo", "Mo", "Mo", "Mo", "Mo", "Mo", "Mo", "Mo", "Mo", "Mo", "Mo", "Mo", "Mo", "Mo", "Mo", "Mo", "Mo", "Mo"], "positions_angstrom": [[-1.448, -9.851, 5.885], [1.458, -7.036, 5.885], [-1.448, -7.036, 5.885], [-4.354, -7.036, 5.885], [1.458, -4.221, 5.885], [-1.448, -4.221, 5.885], [-4.354, -4.221, 5.885], [-1.448, -1.406, 5.885], [1.458, -9.851, 5.885], [4.364, -7.036, 5.885], [-2.902, -8.444, 5.5], [0.004, -5.629, 5.5], [-2.902, -5.629, 5.5], [-5.808, -5.629, 5.5], [0.004, -2.814, 5.5], [-2.902, -2.814, 5.5], [0.004, -11.258, 5.5], [2.91, -8.444, 5.5], [0.004, -8.444, 5.5], [2.91, -5.629, 5.5], [0.0, -11.26, 8.004], [2.906, -8.445, 8.004], [0.0, -8.445, 8.004], [-2.906, -8.445, 8.004], [2.906, -5.63, 8.004], [0.0, -5.63, 8.004], [-2.906, -5.63, 8.004], [0.0, -2.815, 8.004], [-2.906, -2.815, 8.004], [0.0, -0.0, 8.004], [-1.453, -9.852, 8.832], [1.453, -7.037, 8.832], [-1.453, -7.037, 8.832], [-4.359, -7.037, 8.832], [1.453, -4.222, 8.832], [-1.453, -4.222, 8.832], [-4.359, -4.222, 8.832], [-1.453, -1.408, 8.832], [1.453, -9.852, 8.832], [4.359, -7.037, 8.832], [-1.463, -11.257, 10.496], [1.446, -8.439, 10.502], [-1.456, -8.442, 10.525], [1.457, -2.82, 10.533], [1.448, -5.626, 10.533], [-1.451, -5.632, 10.524], [-4.354, -5.636, 10.502], [-1.444, -2.818, 10.496], [1.452, -11.26, 10.474], [4.358, -8.445, 10.482], [-2.914, -9.843, 11.392], [-0.007, -7.04, 11.387], [-2.902, -7.043, 11.386], [0.025, -1.428, 11.333], [0.005, -4.24, 11.392], [-2.906, -4.229, 11.322], [0.009, -12.682, 11.282], [2.894, -9.846, 11.282], [-0.003, -9.854, 11.322], [2.879, -7.026, 11.334], [0.003, -11.263, 12.951], [2.914, -8.457, 12.988], [0.011, -8.456, 13.046], [-2.906, -8.436, 13.097], [2.9, -5.625, 13.064], [-0.004, -5.64, 13.098], [-2.922, -5.621, 13.044], [0.003, -2.822, 13.065], [2.898, -11.26, 12.95], [5.801, -8.436, 12.988], [-1.37, -9.91, 13.841], [1.453, -7.11, 14.004], [-1.457, -7.042, 13.892], [-4.368, -6.968, 14.004], [1.448, -4.224, 14.078], [-1.547, -4.17, 13.844], [1.422, -12.62, 13.854], [4.361, -9.864, 13.57], [1.476, -9.904, 13.854], [4.352, -7.035, 13.572], [0.192, -10.549, 15.607], [-1.669, -12.58, 15.567], [0.805, -13.733, 15.644], [3.154, -15.024, 15.684], [-3.714, -14.419, 15.644], [-1.242, -15.563, 15.563], [1.214, -16.766, 15.688], [3.581, -18.028, 15.707], [-3.098, -17.602, 15.608], [-0.674, -18.563, 15.706], [1.69, -19.83, 15.69], [-0.248, -21.572, 15.685], [-0.019, -9.149, 17.892], [-1.938, -11.032, 17.922], [0.479, -12.186, 17.848], [2.922, -13.369, 17.892], [-3.865, -12.912, 17.943], [-1.456, -14.073, 17.893], [0.954, -15.236, 17.943], [3.39, -16.421, 17.94], [-3.388, -15.963, 17.849], [-0.973, -17.114, 17.922], [1.451, -18.296, 17.985], [-0.489, -20.171, 17.942], [0.239, -10.673, 20.171], [-1.698, -12.55, 20.171], [0.723, -13.722, 20.171], [3.145, -14.895, 20.171], [-3.636, -14.426, 20.171], [-1.214, -15.599, 20.171], [1.208, -16.772, 20.171], [3.629, -17.945, 20.171], [-3.151, -17.476, 20.171], [-0.73, -18.648, 20.171], [1.692, -19.821, 20.171], [-0.246, -21.698, 20.171], [-0.003, -9.148, 22.394], [-1.941, -11.025, 22.394], [0.481, -12.198, 22.394], [2.903, -13.37, 22.394], [-3.878, -12.901, 22.394], [-1.456, -14.074, 22.394], [0.965, -15.247, 22.394], [3.387, -16.42, 22.394], [-3.394, -15.951, 22.394], [-0.972, -17.124, 22.394], [1.45, -18.296, 22.394], [-0.488, -20.173, 22.394]]}, "structure_relaxed_by_DFT": {"cell_angstrom": [[-5.812, -5.63, 0.0], [5.812, -8.445, 0.0], [0.0, 0.0, 27.894]], "elements": ["Mo", "Mo", "Mo", "Mo", "Mo", "Mo", "Mo", "Mo", "Mo", "Mo", "C", "C", "C", "C", "C", "C", "C", "C", "C", "C", "Mo", "Mo", "Mo", "Mo", "Mo", "Mo", "Mo", "Mo", "Mo", "Mo", "C", "C", "C", "C", "C", "C", "C", "C", "C", "C", "Mo", "Mo", "Mo", "Mo", "Mo", "Mo", "Mo", "Mo", "Mo", "Mo", "C", "C", "C", "C", "C", "C", "C", "C", "C", "C", "Mo", "Mo", "Mo", "Mo", "Mo", "Mo", "Mo", "Mo", "Mo", "Mo", "C", "C", "C", "C", "C", "C", "C", "C", "C", "C", "Mo", "Mo", "Mo", "Mo", "Mo", "Mo", "Mo", "Mo", "Mo", "Mo", "Mo", "Mo", "Mo", "Mo", "Mo", "Mo", "Mo", "Mo", "Mo", "Mo", "Mo", "Mo", "Mo", "Mo", "Mo", "Mo", "Mo", "Mo", "Mo", "Mo", "Mo", "Mo", "Mo", "Mo", "Mo", "Mo", "Mo", "Mo", "Mo", "Mo", "Mo", "Mo", "Mo", "Mo", "Mo", "Mo", "Mo", "Mo"], "positions_angstrom": [[-1.448, -9.851, 5.885], [1.458, -7.036, 5.885], [-1.448, -7.036, 5.885], [-4.354, -7.036, 5.885], [1.458, -4.221, 5.885], [-1.448, -4.221, 5.885], [-4.354, -4.221, 5.885], [-1.448, -1.406, 5.885], [1.458, -9.851, 5.885], [4.364, -7.036, 5.885], [-2.902, -8.444, 5.5], [0.004, -5.629, 5.5], [-2.902, -5.629, 5.5], [-5.808, -5.629, 5.5], [0.004, -2.814, 5.5], [-2.902, -2.814, 5.5], [0.004, -11.258, 5.5], [2.91, -8.444, 5.5], [0.004, -8.444, 5.5], [2.91, -5.629, 5.5], [0.0, -11.26, 8.004], [2.906, -8.445, 8.004], [0.0, -8.445, 8.004], [-2.906, -8.445, 8.004], [2.906, -5.63, 8.004], [0.0, -5.63, 8.004], [-2.906, -5.63, 8.004], [0.0, -2.815, 8.004], [-2.906, -2.815, 8.004], [0.0, -0.0, 8.004], [-1.453, -9.852, 8.832], [1.453, -7.037, 8.832], [-1.453, -7.037, 8.832], [-4.359, -7.037, 8.832], [1.453, -4.222, 8.832], [-1.453, -4.222, 8.832], [-4.359, -4.222, 8.832], [-1.453, -1.408, 8.832], [1.453, -9.852, 8.832], [4.359, -7.037, 8.832], [-1.461, -11.256, 10.515], [1.445, -8.438, 10.515], [-1.457, -8.442, 10.543], [1.458, -2.82, 10.544], [1.447, -5.626, 10.544], [-1.449, -5.633, 10.543], [-4.352, -5.638, 10.514], [-1.445, -2.819, 10.515], [1.453, -11.26, 10.496], [4.359, -8.445, 10.496], [-2.908, -9.844, 11.398], [-0.001, -7.038, 11.392], [-2.905, -7.038, 11.391], [0.017, -1.418, 11.345], [0.002, -4.232, 11.398], [-2.909, -4.223, 11.333], [0.005, -12.679, 11.3], [2.9, -9.841, 11.3], [0.002, -9.853, 11.333], [2.889, -7.028, 11.346], [0.005, -11.269, 12.962], [2.913, -8.452, 12.991], [0.014, -8.458, 13.039], [-2.905, -8.44, 13.09], [2.904, -5.631, 13.066], [-0.002, -5.636, 13.091], [-2.92, -5.618, 13.038], [0.002, -2.816, 13.066], [2.9, -11.252, 12.962], [5.805, -8.44, 12.99], [-1.373, -9.896, 13.818], [1.453, -7.099, 13.993], [-1.454, -7.038, 13.882], [-4.359, -6.977, 13.992], [1.452, -4.223, 14.071], [-1.534, -4.181, 13.818], [1.435, -12.638, 13.835], [4.358, -9.86, 13.601], [1.472, -9.883, 13.837], [4.36, -7.032, 13.602], [0.19, -10.523, 15.599], [-1.654, -12.588, 15.574], [0.826, -13.745, 15.61], [3.146, -15.053, 15.655], [-3.733, -14.403, 15.611], [-1.254, -15.559, 15.574], [1.23, -16.773, 15.688], [3.591, -18.046, 15.685], [-3.097, -17.624, 15.598], [-0.687, -18.546, 15.686], [1.675, -19.82, 15.688], [-0.241, -21.539, 15.656], [-0.018, -9.15, 17.887], [-1.94, -11.034, 17.912], [0.483, -12.191, 17.853], [2.922, -13.368, 17.887], [-3.864, -12.905, 17.936], [-1.454, -14.074, 17.888], [0.957, -15.243, 17.935], [3.395, -16.419, 17.919], [-3.39, -15.957, 17.853], [-0.968, -17.113, 17.912], [1.452, -18.296, 17.97], [-0.491, -20.173, 17.919], [0.241, -10.673, 20.148], [-1.696, -12.55, 20.148], [0.726, -13.722, 20.148], [3.147, -14.895, 20.148], [-3.633, -14.426, 20.148], [-1.212, -15.599, 20.148], [1.21, -16.772, 20.148], [3.632, -17.945, 20.148], [-3.149, -17.476, 20.148], [-0.727, -18.648, 20.148], [1.694, -19.821, 20.148], [-0.243, -21.698, 20.148], [-0.001, -9.148, 22.371], [-1.938, -11.025, 22.371], [0.484, -12.198, 22.371], [2.905, -13.37, 22.371], [-3.876, -12.901, 22.371], [-1.454, -14.074, 22.371], [0.968, -15.247, 22.371], [3.389, -16.42, 22.371], [-3.391, -15.951, 22.371], [-0.97, -17.124, 22.371], [1.452, -18.297, 22.371], [-0.485, -20.173, 22.371]]}, "notes_on_the_results": {"warnings": ["The ceramic's highest atom, from which the height is taken, is one C that stands 0.42 Å higher than the top of the bare face. It needn't have risen alone."]}, "run_times": ["search of a film's placings with PET-MAD (128 atoms): 115 s on 16 vCPUs (AMD EPYC).", "r²SCAN+rVV10 relaxation of a slab, 5 runs (48 to 128 atoms): 41 to 357 s each on 16 vCPUs (AMD EPYC, Intel Xeon)."]}